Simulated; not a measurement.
{"step": "CH3CCH3* + O* → CH3CCH2* + OH*", "face": "W(110)", "about": "Part of a network of reactions for the thermal atomic layer deposition of W on itself. The slab was cut from the crystal at rev-vdW-DF2's lattice (a = 3.172 Å), and is 6.7 Å thick, with its lowest 50% of atoms held. In rev-vdW-DF2's tests of this slab with Cl, CO and an adatom, a finer k-mesh than the energies' moved an energy of adsorption by up to 0.04 eV (2.1%), a wider cell (where the site was the same) by 0.010 eV (0.5%), and more held layers by 0.02 eV (0.8%), where the percentages are of those energies' mean size.", "method": "Plane-wave PAW DFT in our DFT code. rev-vdW-DF2 made the structures and vibrations, from starts that learned potentials proposed, and r²SCAN+rVV10, optB88-vdW and RPBE are single points on those structures. optB88-vdW is close kin to rev-vdW-DF2, so their agreement shows little, and RPBE has no dispersion, so it binds large fragments too weakly. A star marks what is adsorbed. Each fragment is alone in its cell on a clean face, where a film that grows is crowded and rough. Energies are electronic, with no zero-point energy unless they say so. The slab is W64, with its lowest 32 atoms held, in a cell of 1.14 nm² by 22.5 Å, with a dipole correction. Its k-mesh is 3×3 for structures and 3×3 for energies, which are extrapolated from a Gaussian smearing of 0.2 eV. Each energy had a search for lower electronic states. rev-vdW-DF2's also tested for a magnet, and the other methods have spin only where it found one. Wavenumbers are with the slab held still, so by the reduced mass the stretch of a bond to one of its atoms is too low, by up to about half where that atom is much the lighter. Reactants and products are each at their lowest found, and apart, from runs that aren't among those timed here. Atoms count as bonded within 1.22 times the sum of their covalent radii plus 0.1 Å, and hollows of different stacking aren't told apart.", "search": "The learned potential PET-MAD began 18 scans and 40 guesses with the bonds half made, and refined the lowest, which it also tried at 24 other places. Another learned potential climbed from 32 copies of the lowest tops. DFT tried 4 of the lowest paths, and a lower one may exist. Moves between sites and conformers are taken to be faster than the step. One calculator jumped between all these structures, which is the likely cause of any warning on its trajectory's energy.", "known_errors": ["Against 15 barriers of small molecules on Ru, Rh, Ir and NiAl, derived from measurements (three are those of functionals that match molecular beams, one of them RPBE), the mean absolute error was 0.41 eV (46% of the mean size) in rev-vdW-DF2, 0.50 (55%) in r²SCAN+rVV10, 0.35 (39%) in optB88-vdW and 0.16 (18%) in RPBE. On average rev-vdW-DF2 put the 7 from the gas 0.56 eV (77%) too low, the 5 splittings on the surface 0.29 eV (31%) too low and the 3 recombinations 0.28 eV (22%) too high. In rev-vdW-DF2, 29 differences between them of over 0.2 eV (0.87 on average) were 58% off, and 86% had the right sign. So rev-vdW-DF2 missed our pass mark (0.2 eV and 25%, with differences under 50% off and 85% right in sign). RPBE met it. Trends between faces are barely tested. No measured case had a halogen, a precursor or a large ligand, or was on Mo or a silicide.", "A random 162 steps were searched again on PET-MAD alone, about three times as hard and from another seed. In rev-vdW-DF2 its top was over 0.1 eV lower (about 14% of a typical barrier) in 24, and that much higher in 11. Only 10 of the lower ones were converged saddles that lead to the products, and those were at most 0.5 eV lower.", "As a test of the program alone, VASP made r²SCAN+rVV10 single points on the same structures for 1099 steps of smaller fragments without spin. Its barriers differed from our DFT code's by a mean 0.004 eV (0.6% of their mean size), and by at most 0.03."], "outcome": "The top is a saddle that was converged on DFT's forces, with a negative curvature along its mode. DFT relaxations from its two sides gave the structures before and after it. Those could stop at 0.05 eV/Å, so either may be a shelf and no true minimum.", "top_above_the_reactants_eV": {"rev-vdW-DF2": 1.18, "r²SCAN+rVV10": 1.28, "optB88-vdW": 1.23, "RPBE": 1.23, "range": "0.10 eV, 8% of their mean size (0.10 eV without RPBE)"}, "reaction_energy_eV": {"rev-vdW-DF2": 0.11, "r²SCAN+rVV10": 0.11, "optB88-vdW": 0.12, "RPBE": 0.12, "range": "0.01 eV, 9% of their mean size (0.01 eV without RPBE)", "signs": "agree"}, "rates": {"about": "By transition-state theory, at kT/h over the highest in free energy of the top and the two sides, with no tunnelling, diffusion or count of equivalent paths. Where two fragments meet, a constant is per site, and is to be multiplied by both coverages. The adsorbate's atoms vibrate harmonically on a rigid slab, with imaginary modes and those under 50 cm⁻¹ raised to that, which understates the entropy of what is loosely bound.", "°C": [200, 300, 400], "forward": {"rev-vdW-DF2_zero_point_change_to_the_top_eV": -0.11, "rev-vdW-DF2_prefactor_over_the_top_at_300_°C_per_s": "5.7e+12", "log10_rate_constant_per_s": {"rev-vdW-DF2": [1.3, 3.4, 4.8], "r²SCAN+rVV10": [0.2, 2.5, 4.0], "optB88-vdW": [0.8, 2.9, 4.4], "RPBE": [0.8, 2.9, 4.4], "range": [1.1, 0.9, 0.8], "range_without_RPBE": [1.1, 0.9, 0.8]}}, "backward": {"rev-vdW-DF2_zero_point_change_to_the_top_eV": -0.13, "rev-vdW-DF2_prefactor_over_the_top_at_300_°C_per_s": "4.6e+12", "log10_rate_constant_per_s": {"rev-vdW-DF2": [2.6, 4.4, 5.6], "r²SCAN+rVV10": [1.6, 3.5, 4.9], "optB88-vdW": [2.2, 4.0, 5.3], "RPBE": [2.2, 4.1, 5.3], "range": [1.0, 0.9, 0.7], "range_without_RPBE": [1.0, 0.9, 0.7]}}}, "in_rev-vdW-DF2": {"apart": {"CH3CCH3*": "C to 1 W (×2); H to 1 W (×2); C to 3 W", "O*": "O to 3 W", "CH3CCH2*": "C to 2 W; H to 1 W; C to 3 W; C to 1 W", "OH*": "O to 3 W"}, "along_the_path": {"before": {"eV_against_the_top_on_the_structures_mesh": -1.01, "parting_C6–H8_Å": 1.11, "forming_H8–O10_Å": 2.76, "bonded": "C to 1 W; H to 1 W; C to 3 W; O to 3 W"}, "top": {"eV_against_the_top_on_the_structures_mesh": 0.0, "parting_C6–H8_Å": 1.49, "forming_H8–O10_Å": 1.28, "bonded": "C to 1 W; H to 1 W (×3); C to 3 W; C to 2 W; O to 3 W"}, "after": {"eV_against_the_top_on_the_structures_mesh": -0.92, "parting_C6–H8_Å": 2.91, "forming_H8–O10_Å": 0.98, "bonded": "C to 1 W; C to 3 W; C to 2 W; H to 1 W; O to 2 W"}}, "at_the_top": {"bonds_to_the_slab_Å": {"C1–W(s)": [2.6], "H4–W(s)": [2.15], "C5–W(s)": [2.19, 2.29, 2.36], "C6–W(s)": [2.24, 2.63], "H8–W(s)": [1.98], "H9–W(s)": [2.07], "O10–W(s)": [2.05, 2.12, 2.39]}, "own_bonds_Å": {"C1–H4": 1.14, "C1–C5": 1.52, "C5–C6": 1.51, "C6–H9": 1.16}, "bader_charge_e": -1.76, "bader_charges_e": {"C1": -0.03, "C5": -0.63, "C6": -0.38, "O10": -1.13}, "work_function_eV": {"clean": 5.02, "with_it": 4.36}, "d_band_centre_of_the_bonded_atoms_when_clean_eV": 0.0, "largest_move_of_a_slab_atom_Å": 0.1, "wavenumbers_cm-1": "1424i 150 159 213 257 294 306 347 364 458 489 551 713 836 868 959 978 1030 1066 1089 1306 1376 1438 1473 1524 2319 2475 2868 2923 2989", "structure_Å": "C1 0.00 0.00 2.59; H2 -0.54 -0.75 3.19; H3 0.52 0.72 3.24; H4 0.84 -0.62 2.13; C5 -0.92 0.68 1.59; C6 -1.42 2.04 2.00; H7 -1.20 2.28 3.06; H8 -0.62 3.27 1.81; H9 -2.58 2.15 2.02; O10 -0.04 4.34 1.40; W(s) 0.56 -0.15 0.05; W(s) -2.20 -0.20 0.05; W(s) -0.34 2.38 0.06; W(s) -3.14 2.48 0.06; W(s) -1.33 5.10 -0.01; W(s) 1.47 4.98 0.06"}}, "run_times": ["a search for a fragment's poses with the learned potential PET-MAD (73 atoms): 345 s on 16 vCPUs (Intel Xeon).", "a search for a step's saddles with the learned potential PET-MAD (74 atoms): 1,282 s on 16 vCPUs (AMD EPYC).", "rev-vdW-DF2 search for a saddle and its ends in our DFT code, with the learned potential PET-MAD choosing the steps, 2 runs (74 atoms): 1,045 to 1,141 s each on 16 vCPUs (AMD EPYC).", "rev-vdW-DF2 relaxation of a slab in our DFT code (64 atoms): 78 s on 16 vCPUs (Intel Xeon).", "rev-vdW-DF2 single point on a slab in our DFT code, with a search for lower electronic states, 3 runs (64 to 74 atoms): 35 to 337 s each on 16 vCPUs (AMD EPYC).", "r²SCAN+rVV10 single point on a slab in our DFT code, with a search for lower electronic states, 2 runs (64 to 74 atoms): 186 to 196 s each on 16 vCPUs (Intel Xeon).", "optB88-vdW single point on a slab in our DFT code, with a search for lower electronic states, 2 runs (64 to 74 atoms): 75 to 96 s each on 16 vCPUs (AMD EPYC, Intel Xeon).", "RPBE single point on a slab in our DFT code, with a search for lower electronic states, 2 runs (64 to 74 atoms): 36 to 87 s each on 16 vCPUs (AMD EPYC, Intel Xeon).", "searches for saddles and their ends with a learned potential, and not DFT (74 atoms): 19 s on one shared H100.", "rev-vdW-DF2 force constants of an adsorbate by finite differences in our DFT code, 2 runs (74 atoms): 1,461 to 2,046 s each on 16 vCPUs (Intel Xeon)."]}